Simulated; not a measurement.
{"formula": "Mg3TeSe2", "space_group": "Cc", "property": "point defect", "of": {"defect": "interstitial Mg"}, "method": {"name": "HSE06 supercell at one k-point, with the atoms held where r²SCAN+rVV10 left them after a search in PBEsol, and corrected for its size", "program": "VASP 6.6.1, with our DFT code for the band gap and the permittivities, and pydefect 0.10.1 for the correction", "known_error": "This sort of defect wasn't checked systematically, but donors' levels deeper than 0.1 eV were 0.3 eV from measured ones on average, and anion vacancies' 0.5 eV."}, "notes": ["Charges from +2 to 0 were calculated, in a supercell of 48 atoms whose images lie 11.4 Å apart. There, at one mean-value k-point, away from Γ, VASP relaxed seven defect structures with PBEsol, and then, with r²SCAN+rVV10, the best at each charge that the defect held. A relaxation stops, often at its first step in the second functional, once it is predicted to gain under 4 meV more in the first or 8 meV in the second, and that gain is counted. One that runs out of steps may have up to 50 meV left. The size correction (after Kumagai and Oba) uses a static permittivity of 6.9 to 7.0 by axis.", "Only its likeliest places were calculated, so a lower one may have been missed. Only the nearest neighbours are listed, so longer bonds may be left out.", "The remaining notes are on the crystal's structure and ground state.", "The gap in r²SCAN+rVV10 is typically 20 to 30% too narrow, by our tests.", "With spin–orbit coupling a gap in r²SCAN+rVV10 is usually too narrow, so it needn't be nearer the real one than the gap without."], "caution": "Some of these results are doubtful; see the notes after them.", "structure": {"cell": {"a": 7.461, "b": 12.939, "c": 7.452, "beta": 109.3}, "sites": [["Mg", "4a", 0, 0.0824, 0], ["Mg", "4a", 0.0262, 0.239, 0.5018], ["Mg", "4a", 0.031, 0.4057, 0.0222], ["Te", "4a", 0.3934, 0.086, 0.1308], ["Se", "4a", 0.3928, 0.2544, 0.6339], ["Se", "4a", 0.3947, 0.4175, 0.1332]], "relaxed_in": "r²SCAN+rVV10", "starting_structure": "a calculated one from the Alexandria database"}, "values": {"host_band_gap_eV": 3.24, "stable_charges": [2, 1, 0], "further_charges_may_be_stable": true, "transition_levels": [{"charges": "+2/+1", "above_valence_band_eV": 2.77, "below_conduction_band_eV": 0.47}, {"charges": "+1/0", "above_valence_band_eV": 3.04, "below_conduction_band_eV": 0.2}]}, "ground_state": {"method": "r²SCAN+rVV10", "program": "our DFT code", "energy_above_hull_meV_per_atom": 27, "magnetic_order": "none"}, "notes_on_the_results": {"notes": ["VASP then ran HSE06 on three of the defect's structures and on the perfect cell, with the atoms held. Those are the states that were stable in r²SCAN or might become so, and the hybrid hasn't tested any other charge. The valence-band top is the perfect cell's highest level, moved by r²SCAN's step from its k-point to the true top, and the gap of 3.2 eV is HSE06's by our DFT code. These values leave out spin–orbit coupling, which narrows the ground state's gap by 0.13 eV.", "As the Fermi level rises through the gap, the defect's charge goes from +2 to +1, then 0. (+2/+1) lies 2.77 eV above the valence-band top and 0.47 eV below the conduction-band bottom. (+1/0) lies 3.04 eV above the valence-band top and 0.20 eV below the conduction-band bottom. No negative state was found to be stable in the gap.", "Counting from the valence-band top, the study from r²SCAN+rVV10's energies, in the same gap, has (+2/+1) at 2.70 eV; (+1/0) at 3.10 eV.", "At a charge of +2, it has 2 Se at 2.55 Å and 2 Te at 2.71 Å. At a charge of +1, with one unpaired electron and 61% of the atoms' spin on two Mg, two Se and one Te, it has 2 Se at 2.60 Å, 2 Te at 2.76 Å and 3 Mg at 2.92 to 3.15 Å. At a charge of 0, it has 2 Se at 2.64 to 2.69 Å, 3 Mg at 2.75 to 3.04 Å and 2 Te at 2.80 to 2.84 Å.", "No run was made at a negative charge, since the search stops where PBEsol shows no level of the defect's own for more electrons, so such a state isn't ruled out.", "HSE06 often makes so wide a gap too narrow, by a few tenths of an eV or, in the widest, by over 2 eV, so levels may lie further from one edge or both than is given, and one just inside the true gap may be missed."]}, "run_times": {"this_property": ["Our DFT code, r²SCAN single point, 2 runs (12 atoms): 14 s (3×3×3 k-mesh) and 37 s (5×5×5 k-mesh) on 4 vCPUs (AMD EPYC).", "Our DFT code, r²SCAN single point with band energies (12 atoms, 3×3×3 k-mesh, bands at 77 k-points): 17 s on 16 vCPUs (AMD EPYC).", "Our DFT code, r²SCAN single point with band energies, 2 runs (12 atoms): 19 s (3×3×3 k-mesh, bands at 10 k-points) and 27 s (4×4×4 k-mesh, bands at 4 k-points) on 4 vCPUs (AMD EPYC).", "Our DFT code, HSE06 single point with band energies (12 atoms, 3×3×3 k-mesh, bands at 2 k-points): 2.1 min on 16 vCPUs (AMD EPYC).", "Our DFT code, r²SCAN DFPT Γ-point phonons, permittivity and Born charges with their ground state (12 atoms, 3×3×3 k-mesh, further k-points of its own for the field's response): 74 s on 16 vCPUs (AMD EPYC).", "pydefect, finite-size charge corrections, 9 runs: 2 to 3 s each on 4 vCPUs (AMD EPYC), summing to 21 s.", "Its runs, timed or not, include those on the perfect crystal, and the semilocal search for the defect's structures."]}}